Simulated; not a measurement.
{"formula": "YRh2B2C", "space_group": "I4/mmm", "property": "vacancy", "of": {"defect": "C vacancy", "charge": 0}, "method": {"name": "r²SCAN supercell, relaxed in a fixed cell", "program": "dft", "known_error": "In 25 pure metals the vacancy's energy was 0.3 eV from the measured one on average and up to 1.1 eV off; no alloy or metallic compound was checked, and of magnetic compounds only two oxides, whose O vacancies were 0.3 and 0.9 eV too high."}, "notes": ["It is in a supercell of 54 atoms that repeats every 9.5 Å.", "In the compound the chemical potential of C is at most its element's, and wherever it is lower, the vacancy costs less by as much."], "caution": "Some of these results are doubtful; see the notes after them.", "values": {"formation_energy_with_its_atom_put_in_its_element_eV": 0.17, "the_same_with_no_atom_moved_eV": 0.67, "element_as": "graphite (space group P6_3/mmc)", "change_of_net_moment_muB": 0.0}, "structure": {"cell": {"a": 3.766, "c": 10.359}, "sites": [["Y", "2a", 0, 0, 0], ["Rh", "4d", 0, 0.5, 0.25], ["B", "4e", 0, 0, 0.3557], ["C", "2b", 0, 0, 0.5]], "relaxed_in": "r²SCAN", "starting_structure": "a calculated one from the Materials Project"}, "ground_state": {"method": "r²SCAN", "program": "dft", "energy_above_hull_meV_per_atom": 0, "magnetic_order": "none"}, "notes_on_the_results": {"notes": ["The energy with no atom moved is rough, since it adds the gain by relaxing as found on the relaxation's coarser k-points.", "Relaxing moves the nearest atoms: 2 B by 0.24 Å outwards.", "The final run's finer k-points raised the vacancy's energy by 0.08 eV, which is included. A learned potential (PET-OMat) gave DFT its first guess, and found no other low minimum by pushing the atoms around this vacancy."]}, "run_times": {"this_property": ["The learned potential PET-OMat, relaxations of a supercell with a vacancy (53 atoms, 1 defect position): 39 s on 16 vCPUs (Intel Xeon).", "r²SCAN relaxation in a fixed cell, 2 runs (3×3×3 k-mesh): 13 s (53 atoms, 5 steps) and 13 s (54 atoms, 4 steps) on 16 vCPUs (AMD EPYC).", "r²SCAN single point, 3 runs (53 atoms): from 16 s (3×3×3 k-mesh, spin-polarised) to 31 s (6×6×6 k-mesh) on 16 vCPUs (AMD EPYC), summing to 66 s.", "r²SCAN single point, 3 runs: from 5 s (6 atoms, 243 k-points) to 24 s (53 atoms, 3×3×3 k-mesh) on 4 vCPUs (AMD EPYC), summing to 41 s.", "Together these used 38 vCPU-minutes.", "Its runs, timed or not, include those on the perfect crystal, but not any shared ones behind its element's energy."]}}